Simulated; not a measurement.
{"formula": "Rb2SiAs2", "space_group": "Ibam", "property": "orbital make-up of the electronic states", "method": {"name": "r²SCAN+rVV10, with Löwdin's projections of the states", "program": "our DFT code", "known_error": "In our tests on 61 crystals, our DFT code and VASP agreed within 0.05 eV on a centre and 1 point on a share nine times in ten, but another choice of orbitals often changes a share by 10 to 60% of itself, and typically moves a centre by 0.1 eV, or by 0.3 for an early metal's d and 0.7 for a metal's p."}, "notes": ["Our DFT code projects the states on free atoms' orbitals, made orthogonal by Löwdin's method, and our own script averages over energy, so counts and shares are approximate.", "A shell's centre is the mean energy of the middle 80% of its filled states, over all its element's atoms, and its marks are the means around their 10% and 90% points. Its count includes its share of the bonds, so a formally empty shell has one too.", "Energies are from the valence-band top, and states are counted down to −17 eV. A shell may have gaps between its marks, so its centre is a mean and needn't be a level. Weight in a distant band can pull a mark far out, and the centre too.", "The shares of the highest filled and the lowest empty state are means over any states that are degenerate with them. Those within 0.3 eV can differ, since a flatter band nearby can outweigh that state.", "These states are calculated without spin–orbit coupling, which would split Rb 4p.", "The remaining notes are on the crystal's structure and ground state.", "The gap in r²SCAN+rVV10 is typically 20 to 30% too narrow, by our tests."], "caution": "Some of these results are doubtful; see the notes after them.", "structure": {"cell": {"a": 7.221, "b": 13.758, "c": 6.374}, "sites": [["Rb", "8j", 0.1618, 0.3549, 0], ["Si", "4a", 0, 0, 0.25], ["As", "8j", 0.162, 0.0966, 0]], "relaxed_in": "r²SCAN+rVV10", "starting_structure": "a calculated one from the Materials Project"}, "values": {"filled_shells": {"Rb 4p": {"electrons_per_atom": 6.0, "centre_eV": -12.11, "lower_mark_eV": -12.4, "upper_mark_eV": -11.8}, "Si 3p": {"electrons_per_atom": 2.5, "centre_eV": null, "lower_mark_eV": null, "upper_mark_eV": -1.9}, "As 4s": {"electrons_per_atom": 1.7, "centre_eV": -10.11, "lower_mark_eV": -12.7, "upper_mark_eV": -5.0}, "As 4p": {"electrons_per_atom": 4.1, "centre_eV": -2.16, "lower_mark_eV": -5.6, "upper_mark_eV": -0.6}}, "shares_within_0.3_eV_of_the_valence_band_top_percent": {"As 4p": 95, "the rest": 4}, "shares_within_0.3_eV_of_the_conduction_band_bottom_percent": {"As 4p": 31, "Si 3p": 7, "As 4s": 2, "the rest": 60}, "shares_of_the_highest_filled_state_percent": {"As 4p": 98, "the rest": 2}, "shares_of_the_lowest_empty_state_percent": {"As 4p": 24, "Si 3p": 10, "As 4s": 4, "the rest": 61}}, "ground_state": {"method": "r²SCAN+rVV10", "program": "our DFT code", "energy_above_hull_meV_per_atom": 0, "magnetic_order": "none"}, "notes_on_the_results": {"notes": ["Part of Si 3p lies far down, among the s bands, which pull its lower mark down to −11.3 eV, and can pull its centre too, which comes out at −4.98 eV, so neither is given as a value.", "The highest energy at which Rb 4p holds most of the states is −11.51 eV, with no empty range between that and the next filled states.", "The rest of the states lies in shells that aren't named, such as most elements' outer s, or in no orbital, as between the atoms. At the conduction-band bottom it is so large that the named shells are a poor description. Most metals' empty p shells aren't projected on, so their neighbours' counts and shares take in part of that weight."]}, "run_times": {"this_property": ["Our DFT code, r²SCAN+rVV10 single point with density of states (10 atoms, 5×5×5 k-mesh, 10×10×10 k-mesh for the density of states): 26 s on 16 vCPUs (AMD EPYC)."]}}